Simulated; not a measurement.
{"material": "amorphous SiO₂/largely crystalline HfO₂ with an oxide layer of 75% P and 25% Zr", "family": "dipole layers between amorphous silica and largely crystalline hafnia", "design": {"dopant": "Zr", "codopant": "P", "share": 75}, "added_cations_1e14_per_cm2": {"P": 5.44, "Zr": 1.81}, "method": "Learned potentials made this structure. NEP89 quenched the two films, and PET-MAD relaxed them, and then, with every mass set to 25 u, melted the middle of the stack at 5000 K, held it at 3200 K for 4.5 ps, cooled it to 1400 K in 9 ps and then to 100 K, and relaxed it. r²SCAN at 500 eV (PAW, Γ point, dipole correction) then relaxed it for up to 12 steps, towards 0.12 eV/Å. Atoms tagged 0 stayed where the potentials put them, and those tagged 2 moved as one body. The undoped stacks' and crystalline oxides' values were calculated beforehand in the DFT code, with the same PAW files. A threshold shift is the vacuum step of a blank, which is the same stack with a layer of HfO₂, less this stack's. In trials with P alone, no chain of bonds joined the silica to the hafnia in 3 of 16 cells. The shift of such a cell is that of two separate faces with the oxide between them, and not of a bonded gate stack.", "check_against_measurements": "This method missed its check: for six elements, differences between mean shifts were 0.32 V off, where 0.25 was allowed and predicting no change gives 0.44. That supports a large change's direction, and not its size. The other quantities are unchecked. No measured shift was compared for P. No measured shift was compared for Zr.", "limits": "There is no silicon channel, gate metal or fixed charge, and the layer was put at the interface by hand. The potentials have no explicit long-range electrostatics. PET-MAD's energies favour large dipoles more than r²SCAN's do, so it probably exaggerates differences between layers. The slab's free faces can set its gap. The melt's height is fixed by an assumed volume for each oxide, which the added thickness mostly repeats.", "note": "This is one small glass. Its step scatters from glass to glass by 0.6 to 1.2 V, depending on the layer, so only the mean of many is a prediction. A state's shares are as the DFT code divides it among the atoms, and another division would give other shares.", "zero_of_the_shifts": "The blank only adds HfO₂ to HfO₂, which should shift nothing, yet its vacuum step lies 0.26 ± 0.05 V from that of the stack with no layer, for an unknown cause. So the zero of these shifts is unsure by about that much, and those from the blank were mostly more negative than the measured ones.", "threshold_shift_of_all_cells_V": {"mean": -0.471, "standard_error": 0.108, "cells": 128, "mean_from_the_stack_with_no_layer": -0.206}, "r2SCAN": {"vacuum_step_hafnia_less_silica_eV": -2.064, "slab_gap_eV": 2.481, "highest_filled_state_shares": {"Si": 0.08, "O": 0.92, "Hf": 0.0, "P": 0.0, "Zr": 0.0}, "lowest_empty_state_shares": {"Si": 0.0, "O": 0.41, "Hf": 0.59, "P": 0.0, "Zr": 0.0}, "threshold_shift_V": 0.584, "largest_force_left_eV_per_angstrom": 0.061, "dopants": {"P": {"effective_coordination_number": 3.95, "oxygen_bond_angstrom": 1.539, "share_of_its_oxygens_on_Si": 0.17, "share_of_its_oxygens_on_Hf": 0.61}, "Zr": {"effective_coordination_number": 6.63, "oxygen_bond_angstrom": 2.156, "share_of_its_oxygens_on_Si": 0.25, "share_of_its_oxygens_on_Hf": 0.42}}, "Si_O_Si_bridges": 44, "oxygens_on_one_Si": 8, "O_O_bonds": 0}, "structure_from_the_learned_potentials": {"cell_angstrom": [10.5, 10.5, 30.0], "elements": "Si O Si O O O O O O Si O O Si O O O Si O O O Si O O O Si O O O O O Si O Si Si Si Si Si Si O O O O O Si Si O O O Si O O Si O Si Si O O Si O Si O O O O Si O O O O O Si O O Hf O O O O O O O O Hf Hf O Hf O O Hf O O O O O O O O O Hf Hf Hf Hf Hf Hf Hf O Hf O O O O O Hf Hf Hf Hf O O O Hf O O O Hf O O O Hf O O O O O Hf Hf O O O O Hf O Hf O O O P P O Zr O O O O O Zr O P O P P O O P O O O O O O O O", "tags": "001010011000010001111111000001010000111000110110110101100110010001101110211221221112112121212112221212111221111211212211222211222212122112121221111111111111111111111111111", "positions_angstrom": [[4.132, 8.754, 5.889], [2.688, 8.373, 5.187], [8.628, 10.439, 12.309], [7.721, 10.191, 6.25], [8.245, 8.9, 12.077], [3.812, 10.216, 6.497], [1.936, 1.716, 6.007], [2.754, 3.522, 12.291], [1.681, 9.221, 14.124], [5.612, 3.394, 6.601], [0.353, 2.418, 8.097], [10.269, 0.332, 6.603], [8.254, 7.881, 8.424], [9.372, 2.843, 10.285], [8.756, 3.938, 7.859], [3.432, 5.638, 8.307], [9.342, 2.672, 8.691], [2.018, 0.729, 10.456], [3.693, 9.267, 12.331], [6.809, 3.031, 10.389], [4.245, 8.705, 10.92], [5.29, 5.026, 10.386], [8.132, 3.416, 12.575], [1.508, 6.543, 10.182], [0.407, 1.832, 6.559], [3.043, 1.366, 8.277], [9.001, 9.326, 8.407], [4.945, 4.82, 6.177], [0.233, 7.231, 5.508], [1.179, 8.954, 11.348], [9.237, 6.753, 5.947], [5.214, 7.422, 11.472], [8.638, 3.799, 6.232], [2.546, 6.866, 8.932], [3.883, 5.871, 6.752], [1.753, 7.31, 6.034], [0.99, 7.35, 11.512], [6.876, 3.766, 13.565], [4.302, 2.376, 10.215], [9.83, 2.774, 5.732], [2.514, 5.866, 5.857], [5.71, 3.415, 8.205], [0.24, 7.455, 15.042], [1.232, 0.054, 11.697], [7.04, 8.724, 6.031], [7.408, 6.284, 11.999], [10.166, 0.33, 12.067], [8.46, 1.379, 8.213], [5.406, 3.49, 9.8], [7.812, 0.972, 11.399], [4.424, 7.41, 6.777], [8.412, 7.404, 11.452], [5.634, 8.903, 5.227], [5.837, 5.895, 11.671], [8.064, 2.565, 11.205], [9.16, 6.843, 7.57], [8.917, 5.226, 5.519], [3.5, 1.007, 9.802], [7.996, 7.424, 9.898], [3.354, 1.25, 6.708], [6.888, 8.104, 7.553], [9.935, 6.957, 11.674], [7.098, 3.296, 5.936], [4.581, 2.198, 6.197], [8.854, 0.055, 7.363], [3.564, 1.835, 14.425], [5.757, 4.754, 12.908], [1.863, 7.658, 7.654], [3.486, 7.948, 9.7], [9.568, 5.562, 16.506], [2.449, 2.531, 13.419], [8.114, 7.74, 5.284], [9.165, 1.533, 24.759], [6.732, 10.299, 20.193], [8.158, 5.126, 21.122], [6.356, 1.53, 24.809], [9.166, 5.035, 24.756], [5.273, 8.988, 20.583], [1.426, 3.282, 22.997], [3.921, 8.531, 24.76], [5.284, 7.426, 17.127], [0.028, 2.273, 20.603], [8.35, 4.104, 16.724], [10.46, 10.28, 24.385], [6.484, 0.099, 18.205], [4.249, 3.048, 20.561], [3.916, 1.538, 24.755], [9.816, 6.895, 18.897], [7.793, 1.532, 23.286], [6.152, 3.424, 20.062], [3.957, 6.781, 22.8], [1.273, 5.135, 19.74], [9.172, 8.533, 24.759], [3.946, 5.045, 20.84], [5.196, 1.036, 20.513], [3.913, 5.035, 24.76], [6.355, 5.031, 24.81], [3.951, 3.288, 22.8], [4.525, 6.959, 20.59], [5.21, 6.782, 24.386], [3.34, 8.17, 17.121], [2.544, 5.033, 23.284], [8.073, 3.332, 20.252], [8.891, 7.024, 20.648], [1.342, 7.123, 19.609], [6.676, 3.282, 22.996], [10.463, 6.782, 24.381], [9.743, 2.68, 15.935], [0.577, 9.792, 19.662], [7.264, 2.454, 17.739], [1.386, 7.692, 17.619], [9.202, 3.281, 22.802], [9.86, 7.425, 16.933], [0.882, 3.353, 19.033], [7.793, 5.032, 23.285], [3.575, 10.232, 20.588], [9.205, 10.28, 22.802], [1.106, 5.032, 24.807], [6.329, 6.875, 19.376], [9.978, 0.482, 20.983], [1.106, 1.531, 24.813], [6.362, 8.533, 24.811], [6.679, 10.281, 22.993], [5.205, 3.282, 24.383], [2.964, 2.677, 18.979], [7.974, 1.346, 21.131], [6.681, 6.783, 22.999], [5.213, 10.28, 24.384], [1.429, 10.282, 22.997], [3.956, 10.279, 22.803], [10.072, 9.596, 17.22], [9.206, 6.783, 22.799], [3.422, 7.161, 18.993], [2.548, 8.533, 23.286], [2.542, 1.532, 23.286], [2.754, 1.472, 21.236], [9.31, 3.728, 18.711], [1.432, 6.784, 22.991], [0.14, 7.725, 21.059], [10.456, 3.281, 24.386], [7.945, 8.769, 21.075], [7.797, 8.532, 23.287], [1.112, 8.53, 24.809], [2.789, 8.353, 21.122], [6.855, 5.392, 17.455], [0.747, 2.58, 15.776], [1.583, 7.728, 14.383], [0.712, 1.203, 18.199], [2.888, 1.182, 17.317], [7.374, 4.175, 15.008], [6.958, 0.883, 15.893], [4.903, 1.734, 17.129], [5.611, 10.3, 14.073], [1.442, 3.343, 16.959], [3.451, 10.338, 14.056], [1.68, 6.974, 12.992], [6.353, 1.333, 17.302], [7.769, 7.722, 17.405], [6.682, 0.804, 14.345], [6.56, 6.85, 17.808], [3.483, 9.95, 16.125], [1.952, 0.913, 12.923], [10.36, 10.442, 18.411], [8.078, 0.333, 13.844], [3.171, 10.099, 18.592], [9.023, 0.34, 19.15], [2.78, 7.328, 15.292], [1.2, 3.141, 14.406], [1.381, 1.17, 15.84], [6.285, 2.18, 13.796], [4.473, 10.197, 10.124]]}, "structure_after_r2SCAN": {"cell_angstrom": [10.5, 10.5, 30.0], "elements": "Si O Si O O O O O O Si O O Si O O O Si O O O Si O O O Si O O O O O Si O Si Si Si Si Si Si O O O O O Si Si O O O Si O O Si O Si Si O O Si O Si O O O O Si O O O O O Si O O Hf O O O O O O O O Hf Hf O Hf O O Hf O O O O O O O O O Hf Hf Hf Hf Hf Hf Hf O Hf O O O O O Hf Hf Hf Hf O O O Hf O O O Hf O O O Hf O O O O O Hf Hf O O O O Hf O Hf O O O P P O Zr O O O O O Zr O P O P P O O P O O O O O O O O", "tags": "001010011000010001111111000001010000111000110110110101100110010001101110211221221112112121212112221212111221111211212211222211222212122112121221111111111111111111111111111", "positions_angstrom": [[4.132, 8.754, 5.889], [2.688, 8.373, 5.187], [8.675, 10.358, 12.33], [7.721, 10.191, 6.25], [8.305, 8.813, 12.12], [3.812, 10.216, 6.497], [1.936, 1.716, 6.007], [3.175, 3.227, 12.774], [1.637, 8.876, 14.125], [5.612, 3.394, 6.601], [0.353, 2.418, 8.097], [10.269, 0.332, 6.603], [8.254, 7.881, 8.424], [9.342, 2.848, 10.286], [8.756, 3.938, 7.859], [3.432, 5.638, 8.307], [9.342, 2.672, 8.691], [1.99, 0.673, 10.47], [3.68, 9.02, 12.337], [6.742, 2.827, 10.385], [4.276, 8.633, 10.896], [5.354, 4.959, 10.366], [8.044, 3.267, 12.574], [1.517, 6.468, 10.141], [0.407, 1.832, 6.559], [3.043, 1.366, 8.277], [9.001, 9.326, 8.407], [4.945, 4.82, 6.177], [0.233, 7.231, 5.508], [1.183, 8.846, 11.344], [9.237, 6.753, 5.947], [5.274, 7.356, 11.391], [8.638, 3.799, 6.232], [2.546, 6.866, 8.932], [3.883, 5.871, 6.752], [1.753, 7.31, 6.034], [0.989, 7.236, 11.474], [6.747, 3.593, 13.518], [4.225, 2.38, 10.216], [9.83, 2.774, 5.732], [2.514, 5.866, 5.857], [5.71, 3.415, 8.205], [0.21, 7.017, 14.932], [1.266, -0.064, 11.714], [7.04, 8.724, 6.031], [7.437, 6.21, 11.992], [10.234, 0.239, 12.196], [8.46, 1.379, 8.213], [5.393, 3.422, 9.791], [7.923, 0.846, 11.329], [4.424, 7.41, 6.777], [8.424, 7.339, 11.439], [5.634, 8.903, 5.227], [5.873, 5.83, 11.648], [8.044, 2.46, 11.177], [9.16, 6.843, 7.57], [8.917, 5.226, 5.519], [3.472, 0.988, 9.812], [7.984, 7.424, 9.898], [3.354, 1.25, 6.708], [6.888, 8.104, 7.553], [9.936, 6.856, 11.617], [7.098, 3.296, 5.936], [4.581, 2.198, 6.197], [8.854, 0.055, 7.363], [3.349, 1.42, 14.909], [5.748, 4.709, 12.888], [1.863, 7.658, 7.654], [3.487, 7.942, 9.676], [9.476, 5.078, 16.399], [2.504, 2.219, 13.689], [8.114, 7.74, 5.284], [9.201, 1.091, 24.655], [6.71, 9.843, 20.002], [8.122, 4.654, 21.001], [6.392, 1.089, 24.705], [9.202, 4.594, 24.652], [5.27, 8.538, 20.444], [1.462, 2.84, 22.893], [3.957, 8.09, 24.656], [5.205, 6.941, 17.051], [0.081, 1.682, 20.52], [8.239, 3.661, 16.671], [10.496, 9.838, 24.281], [6.42, -0.392, 17.986], [4.063, 2.657, 20.45], [3.952, 1.096, 24.651], [9.748, 6.429, 18.775], [7.829, 1.091, 23.182], [5.925, 3.158, 20.044], [3.993, 6.339, 22.696], [1.143, 4.616, 19.554], [9.207, 8.092, 24.655], [3.624, 4.633, 20.841], [5.206, 0.612, 20.279], [3.949, 4.594, 24.656], [6.391, 4.589, 24.706], [3.986, 2.847, 22.696], [4.436, 6.52, 20.515], [5.246, 6.34, 24.282], [3.276, 7.741, 17.081], [2.58, 4.592, 23.18], [7.833, 2.888, 20.074], [8.874, 6.553, 20.544], [1.277, 6.584, 19.458], [6.712, 2.841, 22.892], [10.498, 6.34, 24.277], [9.528, 2.213, 15.83], [0.402, 9.227, 19.487], [7.135, 2.031, 17.921], [1.318, 7.22, 17.487], [9.238, 2.839, 22.698], [9.788, 6.944, 16.81], [0.75, 2.813, 18.935], [7.828, 4.591, 23.181], [3.592, 9.801, 20.433], [9.241, 9.839, 22.698], [1.142, 4.591, 24.703], [6.236, 6.435, 19.312], [9.881, -0.053, 20.833], [1.141, 1.089, 24.709], [6.398, 8.092, 24.707], [6.715, 9.84, 22.889], [5.241, 2.841, 24.279], [2.807, 2.229, 18.854], [7.921, 0.922, 20.99], [6.717, 6.342, 22.895], [5.249, 9.839, 24.28], [1.465, 9.841, 22.893], [3.991, 9.837, 22.698], [9.907, 9.094, 17.06], [9.241, 6.342, 22.695], [3.344, 6.674, 18.904], [2.584, 8.092, 23.182], [2.578, 1.091, 23.182], [2.795, 1.032, 21.135], [9.205, 3.259, 18.633], [1.468, 6.342, 22.887], [0.154, 7.173, 20.945], [10.492, 2.839, 24.282], [7.997, 8.355, 20.947], [7.833, 8.091, 23.183], [1.148, 8.089, 24.704], [2.813, 7.929, 21.025], [6.763, 4.901, 17.472], [0.522, 2.039, 15.666], [1.558, 7.37, 14.323], [0.58, 0.671, 18.068], [2.748, 0.803, 17.106], [7.204, 3.858, 15.006], [6.859, 0.869, 15.827], [4.79, 1.352, 17.204], [5.569, 10.111, 14.069], [1.286, 2.751, 16.846], [3.417, 9.959, 14.088], [1.69, 6.72, 12.889], [6.234, 0.965, 17.3], [7.685, 7.223, 17.315], [6.588, 0.68, 14.285], [6.47, 6.378, 17.748], [3.429, 9.509, 16.08], [2.109, 0.663, 12.954], [10.215, 9.926, 18.254], [8.008, 0.264, 13.813], [3.089, 9.651, 18.486], [8.886, -0.147, 18.994], [2.751, 6.945, 15.209], [1.02, 2.686, 14.347], [1.061, 0.61, 15.697], [6.112, 1.998, 13.655], [4.448, 10.182, 10.194]]}, "run_times": ["melt and quench of 2 cells with the learned potential PET-MAD, 64 runs (171 atoms): 2,041 to 5,690 s each on 4 vCPUs (AMD EPYC, Intel Xeon).", "r²SCAN relaxation, 128 runs (171 atoms): 149 to 889 s each on 16 vCPUs (AMD EPYC, Intel Xeon).", "HSE06 single point, 4 runs (171 atoms): 454 to 640 s each on 16 vCPUs (AMD EPYC, Intel Xeon)."]}